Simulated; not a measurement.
{"formula": "Zn2MoO4(TeO3)", "space_group": "P2_1", "property": "point defect", "of": {"defect": "Sb on Te's site"}, "method": {"name": "r²SCAN supercell at one k-point, searched from several starting structures in PBEsol, corrected for its size, and set against HSE06's band edges", "program": "VASP 6.6.1, with our DFT code for the band edges and the permittivity, and pydefect 0.10.1 for the correction"}, "notes": ["Charges from +3 to −1 were calculated, in a supercell of 66 atoms whose images lie 9.6 Å apart. There, at one mean-value k-point, away from Γ, VASP relaxed 15 defect structures with PBEsol, and then, with r²SCAN, the best at each charge that the defect held. A relaxation stops, often at its first step in the second functional, once it is predicted to gain under 4 meV more in the first or 8 meV in the second, and that gain is counted. One that runs out of steps may have up to 50 meV left. The size correction (after Kumagai and Oba) uses a static permittivity of 9.0 to 11.9 by axis.", "This Sb has no valence electron left to give once the defect's charge is +1, so at +3 the further holes are on the host's atoms. Only the nearest neighbours are listed, so longer bonds may be left out.", "The remaining notes are on the crystal's structure and ground state.", "In a wide-gap oxide of Ti, V, Nb, Ta, Mo or W, the gap in r²SCAN is typically 0 to 15% below the measured edge of absorption, by our tests."], "caution": "Some of these results are doubtful; see the notes after them.", "values": {"stable_charges": null, "transition_levels": null, "formation_energy_with_fermi_level_at_valence_band_top_eV": null, "formation_energy_with_fermi_level_in_mid_gap_eV": null}, "structure": {"cell": {"a": 5.163, "b": 8.43, "c": 7.267, "beta": 99.53}, "sites": [["Zn", "2a", 0.0233, 0, 0.2616], ["Zn", "2a", 0.4476, 0.176, 0.9859], ["Mo", "2a", 0.4227, 0.67, 0.4832], ["Te", "2a", 0.0141, 0.8886, 0.8574], ["O", "2a", 0.1882, 0.346, 0.954], ["O", "2a", 0.2057, 0.6972, 0.8689], ["O", "2a", 0.2212, 0.5204, 0.5522], ["O", "2a", 0.2454, 0.8484, 0.4473], ["O", "2a", 0.2522, 0.9891, 0.0487], ["O", "2a", 0.2872, 0.1935, 0.3453], ["O", "2a", 0.4966, 0.1096, 0.7337]], "relaxed_in": "r²SCAN", "starting_structure": "a measured one from the Crystallography Open Database"}, "ground_state": {"method": "r²SCAN", "program": "our DFT code", "energy_above_hull_meV_per_atom": 0, "magnetic_order": "none"}, "notes_on_the_results": {"notes": ["The band edges are HSE06's, by our DFT code, 4.8 eV apart. Aligned by the mean electrostatic potential, HSE06's valence-band top lies 0.64 eV below r²SCAN's, and its conduction-band bottom 0.35 eV above r²SCAN's, whose gap is 3.81 eV with the supercell's settings. These values leave out spin–orbit coupling, which hardly changes the ground state's gap. Unless it is said below, a deep level stays put while those edges move, so its depth changes by that edge's shift.", "The defect's levels aren't settled, since at a charge of +3 the whole cell rearranged. Started from the same rearrangement, the perfect supercell gains nothing that matters in PBEsol, so the rearrangement is the defect's own, and reaches too far for this cell.", "The study goes on without counting those runs of the defect, so none of the numbers below is settled. As the Fermi level rises through the gap, the defect's charge goes from +3 to +1, then −1. (+3/+1) lies 0.28 eV above the valence-band top and 4.52 eV below the conduction-band bottom. It takes more than one electron at once (negative U), and there the charge +2 lies 0.59 eV higher. (+1/−1) lies 2.06 eV above the valence-band top and 2.74 eV below the conduction-band bottom. It takes more than one electron at once, but there the charge 0 lies 0.00 eV higher with its hole self-trapped (and its self-interaction taken out), so near that a negative U isn't shown. A missing state could only deepen the acceptor level.", "At a charge of −1, it has 3 O at 1.97 Å, where Te had 3 O at 1.89 Å. At a charge of +1, it has 5 O at 1.91 to 2.09 Å, where Te had 3 O at 1.89 Å, and lies 0.3 Å off the site, and one O atom has moved 1.3 Å towards the defect's site. At a charge of +3, it has 6 O at 1.94 to 2.06 Å, where Te had 3 O at 1.89 Å, and lies 1.0 Å off the site, and 2 O atoms have moved 1.0 to 1.1 Å off their sites.", "Formation energy, not settled: 1.40 eV with the Fermi level in mid-gap (−0.89 eV at the valence-band top and −1.00 eV at the conduction-band bottom), under the conditions of growth that favour the defect most, with chemical potentials, counted from the elements at 0 K, of −1.28 eV for Sb and 0.00 eV for Te, in equilibrium with elemental Te, solid ZnMoO₄ from the Materials Project, solid Zn₇Sb₂O₁₂ and solid ZnSb₂O₆ from the Materials Project. Where the energy is below zero, the defect would form until it had moved the Fermi level.", "At a charge of 0 the defect can capture an electron from the conduction-band bottom, which frees 2.74 eV. Its luminescence isn't settled, since its levels aren't, so these numbers are only for information. The atoms then move, by 3.7 amu^½ Å in mass-weighted distance, and give 0.88 eV to phonons, so the emission peaks at 1.86 eV. Of that relaxation, 0.30 eV is the correction for the cell's size, mostly for the ions' polarisation beyond it. The motion and its forces are only those within the cell. By the forces that set off that motion, the phonons' mean energy is 56 meV, and so the Huang–Rhys factor is 16. That makes the band 0.52 eV wide at half its height in the cold, and 0.59 eV at 300 K. The two states' parabolas cross 0.98 eV up, which is the classical barrier to capture without light. Any error in HSE06's gap passes into these energies. This capture is at the level (0/−1), 2.06 eV above the valence-band top and 2.74 eV below the conduction-band bottom. That isn't among the levels above, since the state at a charge of 0 misses being stable by 0.00 eV where it comes nearest. In that state the hole traps itself. 34% of its orbital is on one Sb, with 40% in all on three O nearby. The Sb's 3 bonds to O, of 1.97 Å, shorten by between 0.02 and 0.05 Å. The Sb moves 0.19 Å relative to those neighbours. Another bond of 2.69 Å, between one O and one Sb, shortens by 0.36 Å.", "At a charge of +3 at least one starting structure didn't settle, or rearranged the whole cell, and is left out. That near the valence-band top, and at so high a charge, (+3/+1) may not lie in the gap at all, given the error of the correction for the cell's size.", "These further numbers aren't settled. Another state at a charge of +3 isn't counted, since the whole cell rearranged. If it is counted, then by r²SCAN's own states, at +3, +2, +1, 0 and −1, without the trapped one, (+3/+1) lies 0.96 eV above the valence-band top."], "on_the_method": {"known_error": "Twenty donors' levels were 0.15 eV from measured ones on average, but the seven deeper than 0.1 eV were 0.4 off and the worst 1.4; formation energies were 0.5 eV off for Schottky and Frenkel pairs, nearly all in halides, and a like calculation of neutral oxygen vacancies was 0.8 eV off."}}, "run_times": {"this_property": ["Our DFT code, r²SCAN single point (22 atoms, 36 k-points): 15 s on 4 vCPUs (AMD EPYC).", "Our DFT code, HSE06 single point with band energies (22 atoms, 20 k-points, bands at 1 k-point): 78 s on 16 vCPUs (AMD EPYC).", "Our DFT code, r²SCAN single point with band energies (22 atoms, 72 k-points, bands at 4 k-points): 12 s on 16 vCPUs (AMD EPYC).", "Our DFT code, r²SCAN DFPT Γ-point phonons, permittivity and Born charges with their ground state (22 atoms, 36 k-points, further k-points of its own for the field's response): 92 s on 16 vCPUs (AMD EPYC).", "pydefect, finite-size charge corrections, 27 runs: 2 to 3 s each on 4 vCPUs (AMD EPYC), summing to 64 s.", "Its runs, timed or not, include those on the perfect crystal, and any on an element, but not those behind its hull of competing phases."]}}